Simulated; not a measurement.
{"formula": "VWF6", "space_group": "R-3", "property": "band gap and magnetic moments under pressure", "method": {"name": "r²SCAN+U (U = 1 eV on V and 3 eV on W), from cells of slightly less and more volume with the shape and atoms relaxed, at 0 K", "program": "dft", "known_error": "In our tests of r²SCAN on nine mostly stiff crystals without moments, the gap's dE/d ln V was on average 1.0 eV from the measured one and its dE/dP 7 meV per GPa, though a soft crystal's error per GPa can be many times that, and those tests say nothing of a magnet's slopes."}, "notes": ["The slopes leave out spin–orbit coupling, which can change them.", "The remaining notes are on the crystal's structure and ground state.", "The gap in r²SCAN+U may be too narrow, but a U on Mo or W can also open a gap in a crystal that is really a metal.", "The magnetic orders were compared without spin–orbit coupling, which is strong on W, and can change which is lowest.", "r²SCAN+U can choose the wrong magnetic order, or give one to a crystal that really has none."], "values": {"gap_slope_with_pressure_meV_per_GPa": -47.6, "gap_slope_with_log_volume_eV": 1.1, "least_direct_gap_slope_with_log_volume_eV": 1.28, "log_moment_slope_with_log_volume": 0.0, "hydrostatic_bulk_modulus_GPa": 23.1}, "structure": {"cell": {"a": 5.119, "c": 14.388}, "sites": [["V", "3a", 0, 0, 0], ["W", "3b", 0, 0, 0.5], ["F", "18f", 0.0104, 0.3726, 0.2502]], "relaxed_in": "r²SCAN+U (U = 1 eV on V and 3 eV on W)", "starting_structure": "a calculated one from the Alexandria database"}, "ground_state": {"method": "r²SCAN+U", "program": "dft", "energy_above_hull_meV_per_atom": 13, "band_gap_eV": 0.55, "band_gap_with_spin_orbit_eV": 0.56, "magnetic_order": "ferromagnetic"}, "notes_on_the_results": {"notes": ["With 2% less and more volume (steps of 0.02 in ln V), and the shape and atoms relaxed, in the same magnetic order, the pressure changes by +0.50 and −0.42 GPa, which is a bulk modulus of 23.1 GPa. Each 1% of volume changes a by 0.55% and c by −0.09%.", "The r²SCAN+U gap changes by −25 meV when squeezed and by +19 meV when stretched, so dE/d ln V is 1.10 eV and dE/dP is −47.6 meV per GPa.", "The least direct gap changes by −29 meV when squeezed and by +22 meV when stretched, so its dE/d ln V is 1.28 eV and its dE/dP is −55.6 meV per GPa.", "The integral of the spin density's size, which is 0.63 μB per atom, changes by 0.00% when squeezed and by +0.01% when stretched, so d ln m/d ln V is 0.00. The net moment doesn't change."]}, "run_times": {"this_property": ["r²SCAN+U relaxation in a fixed cell, 5 runs (8 atoms, 432 k-points, spin-polarised): from 5 s (1 step) to 16 s (3 steps) on 16 vCPUs, summing to 48 s.", "r²SCAN+U single point with band energies, 3 runs (8 atoms, 432 k-points, bands at 54 k-points, spin-polarised): 4 to 5 s each on 16 vCPUs (AMD EPYC), summing to 14 s.", "Together these used 17 vCPU-minutes."]}}